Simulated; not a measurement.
{"formula": "Sr2Mn2O5", "space_group": "P4/mmm", "property": "magnetic ground state among collinear orders", "method": {"name": "r²SCAN+U (U = 1.7 eV on Mn)", "program": "dft", "known_error": "On oxides and halides with a U in our tests, it told rightly whether a magnet has a net moment or is an antiferromagnet in 158 of 184, missed measured ordered moments by 0.3 μB on average, and gave an order to 10 of 11 that really have none. Its competing phases and elements may have used any of our builds. Put on one zero, their energies agreed within 0.13 meV per atom in nine of ten, but about one magnetic run in fifty ended in another state."}, "notes": ["The moments are spins alone, and a site's is that within a sphere whose radius is about 0.4 of its atom's shortest bond.", "A label such as Mn1 counts that element's sites, in the structure's order."], "caution": "Some of these results are doubtful; see the notes after them.", "values": {"magnetic_order": "antiferromagnetic", "kind_of_order_is_decided_in_this_method": true, "net_moment_μB_per_formula_unit": 0.0, "site_moments_μB": {"Mn1": [3.12, -3.12], "Mn2": [3.19, -3.19], "O2": [0.03, -0.03]}, "list_of_orders": [{"order": "the ground state's order (spins opposed in all of the Mn1–Mn1 pairs at 3.68 Å, none of the Mn1–Mn2 pairs at 3.97 Å and none of the Mn1–Mn1 pairs at 5.62 Å)", "energy_meV_per_magnetic_atom": -65}, {"order": "spins opposed in all of the Mn1–Mn1 pairs at 3.68 Å, half of the Mn1–Mn2 pairs at 3.97 Å and all of the Mn1–Mn1 pairs at 5.62 Å", "energy_meV_per_magnetic_atom": -38}, {"order": "spins opposed in all of the Mn1–Mn1 pairs at 3.68 Å, half of the Mn1–Mn2 pairs at 3.97 Å and half of the Mn1–Mn1 pairs at 5.62 Å", "energy_meV_per_magnetic_atom": -32}, {"order": "parallel spins", "energy_meV_per_magnetic_atom": 0}, {"order": "spins opposed in all of the Mn1–Mn1 pairs at 3.68 Å, all of the Mn1–Mn2 pairs at 3.97 Å and none of the Mn1–Mn1 pairs at 5.62 Å", "energy_meV_per_magnetic_atom": 8.7}]}, "structure": {"cell": {"a": 5.637, "c": 3.635}, "sites": [["Sr", "2e", 0, 0.5, 0.5], ["Mn", "1a", 0, 0, 0], ["Mn", "1c", 0.5, 0.5, 0], ["O", "1b", 0, 0, 0.5], ["O", "4j", 0.264, 0.264, 0]], "relaxed_in": "r²SCAN+U (U = 1.7 eV on Mn)", "starting_structure": "a calculated one from the Materials Project"}, "ground_state": {"method": "r²SCAN+U", "program": "dft", "energy_above_hull_meV_per_atom": 68}, "notes_on_the_results": {"notes": ["By their coarse meshes of k-points, the list's energies can be several meV off.", "The crystal lies 68 meV per atom above another structure of this formula, a measured one (COD 1001352) in space group Pbam.", "Spins are opposed in all of the Mn1–Mn1 pairs at 3.63 Å and in all of the Mn2–Mn2 pairs at 3.63 Å. The spins form alternating (001) layers, 3.6 Å apart. The pairs that O bridges at over 140° are Mn–O–Mn at 3.63 Å (180°), all opposed; and Mn–O–Mn at 3.99 Å (180°), all parallel.", "This is the lowest state found from eight collinear starts. The list's distances and energies, per Mn, are from rougher runs with fewer k-points, on the structure relaxed from parallel spins. With the two compared states relaxed and with the full k-points, this state lies 70 meV per Mn below parallel spins. The list leaves out further states, from +27 up.", "The electrons with a U may settle in several states, and this is the lowest that a search found in this cell.", "The crystal comes out as a metal with its U, which suits insulators: a U favours moments, and an order of charges or orbitals that would open a gap can be missed."]}}